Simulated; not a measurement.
{"formula": "ZnTiO3", "space_group": "Cmc2_1", "property": "spin–orbit splittings at the band edges", "method": {"name": "r²SCAN with spin–orbit coupling", "program": "dft", "known_error": "In our tests on 11 semiconductors with no atom heavier than tellurium, r²SCAN's split-off energies were typically 5% under the measured ones (in Carrier and Wei, arXiv:cond-mat/0403409), while its gaps are usually too narrow, and its spin splittings have had only one test against measurement (Sakano et al., arXiv:1205.3005)."}, "notes": ["The bands, and so the gap, were made self-consistent with spin–orbit coupling, with no atom moved.", "Coordinates of k are in the reciprocal axes of the conventional cell.", "The remaining notes are on the crystal's structure and ground state.", "The gap in r²SCAN is typically 20 to 30% too narrow, by our tests."], "structure": {"cell": {"a": 3.02, "b": 13.706, "c": 5.093}, "sites": [["Zn", "4a", 0, 0.0455, 0], ["Ti", "4a", 0, 0.3268, 0.0194], ["O", "4a", 0, 0.0964, 0.3496], ["O", "4a", 0, 0.2448, 0.6625], ["O", "4a", 0, 0.4193, 0.2816]], "relaxed_in": "r²SCAN", "starting_structure": "a calculated one from the Alexandria database"}, "values": {"r²SCAN_gap_without_the_coupling_eV": 2.79, "r²SCAN_gap_with_the_coupling_eV": 2.78, "valence_top_at": "zone-boundary point k = (0, 1, 0)", "conduction_bottom_at": "Γ", "valence_spin_splitting_meV": 0, "valence_spin_splitting_coefficient_α_eV_Å": "under 0.05", "conduction_spin_splitting_meV": 0, "conduction_spin_splitting_coefficient_α_eV_Å": "under 0.05"}, "measured": ["Measured on ZnTiO3 (R-3): band gap 3.06 eV.", "Measured on ZnTiO3 (R-3): band gap 3.1 eV."], "ground_state": {"method": "r²SCAN", "program": "dft", "energy_above_hull_meV_per_atom": 69, "magnetic_order": "none"}, "notes_on_the_results": {"notes": ["Without the coupling, neither edge is a threefold level that lies clear of the other bands, so no split-off energy is given.", "Spins at the valence edge: the band's two branches lie within 1 meV of each other. Near the zone-boundary point k = (0, 1, 0) they have no splitting that is linear in k, or one with a coefficient under 0.05 eV Å. The fit gives about 0.019, which is too small to be resolved here.", "Spins at the conduction edge: the band's two branches lie within 1 meV of each other. Near Γ they have no splitting that is linear in k, or one with a coefficient under 0.05 eV Å. The fit gives about 0.008, which is too small to be resolved here.", "The remaining notes are on the crystal's structure and ground state.", "Another structure of this formula, one from the Materials Project in space group R-3, lies 61 meV per atom below the crystal."]}, "run_times": {"this_property": ["r²SCAN+SOC single point with band energies (10 atoms, 135 k-points, with a search for the band edges over many further k-points): 14 s on 16 vCPUs (AMD EPYC)."]}}